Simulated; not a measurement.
{"series": "Guests put into the same voids of amorphous TiB₂, in which only the guest changes", "guest": "Ta", "host": "amorphous TiB₂", "what": "One extra Ta atom, put in turn into each cell's roomiest void and the roomiest that lies 4.5 Å or more from that, and the lowest way that was found out of the place in which it comes to rest. That can be the site of a host atom, which it has pushed away. These are single hops, often uphill or with neighbours moving too, and not a path across the film.", "method": "Plane-wave PAW DFT in our DFT code, in neutral cells at the host's own lattice, with a Gaussian smearing of 0.1 eV and no vibrational terms. r²SCAN relaxed the atoms to about 0.025 eV/Å, and ran climbing-image elastic bands to 0.06, at the one k-point (¼, ¼, ¼) and without the program's default test that a top has only one unstable direction. Its energies are single points with a search for lower electronic states, on a shifted 2×2×2 mesh, with a smooth cutoff centred on 510 eV, and are extrapolated to no smearing. PBEsol and RPBE have the same structures, scaled to the host's volume in that functional, with no relaxation or search of their own, so a very low barrier can come out negative. They start from r²SCAN's state, or for a foreign guest from V to Ni afresh, with a moment on it.", "search": "The learned potential PET-MAD-S 1.6 let the guest fall, up to six times, to any lower state that it found within 2 Å or behind a barrier under 0.3 eV. It then pulled it in up to 16 directions until it rested in a well 2 Å or more away, and relaxed up to six of those paths. r²SCAN ran up to four of the lowest. From r²SCAN's start, another learned potential then made bands to up to 32 points around the guest, and r²SCAN ran up to three of the lowest. Where r²SCAN met a lower start, both searches proposed again from there, for up to six rounds in all. r²SCAN's lowest band from the last start that moves the guest 1.8 Å or more is given, with any that ends in a well preferred. In 1 of the voids a like guest's result pointed to a much lower path or site, so its path, or its whole structure with this guest in its place, was tried too, with more rounds from any lower start. ", "definitions": "The solution energy is the cell's with the guest, less the host's and that of an atom of the guest's element. Where the host relaxed to a lower state once the guest was taken out, that state is the reference (host_settled_by_eV). The barrier is the path's top over its start, and the top over the element is the sum of those two. Any settling of the glass along the path counts in its top and end. An element's reference is its crystal, relaxed in each functional: body-centred cubic Ta. A rate is (kT/h) exp(−barrier/kT), with that prefactor assumed, for a guest that is already at the start. It ignores the hop back, and so is no rate of diffusion. Neighbours lie within 0.45 Å of the sum of the two covalent radii. Charges and volumes are Bader's, and are null where the program warned of unstable basins at or beside the guest, and for Be, whose charges proved erratic. Moments are Hirshfeld's, and in a host that is otherwise no magnet a small one on the cell alone may be an artefact. atoms_near lists those within 3.6 Å of the guest, by their x, y and z from it in Å. band is at the one k-point, and gives each image's distance of the guest from its start in Å, and its energy in eV. Of the other bands, an unfinished one was usually stopped as too high, so its top is no saddle, and one to no well ends under 0.05 eV below its top. band's_warnings are the program's own codes. estimated_change_at_a_relaxed_volume_eV comes from the pressures and the bulk modulus, and isn't included in any value.", "lab_check": "This missed its check. It rests on three loose measurements of Cu's activation energy, with a mark of 25% on average. The last probably includes the energy of solution, and our mean top over the element is 58% under it. We found no value that we could use for amorphous Ta–N, Ta–Si–N, Ti–Si–N, W–N or a carbide. In 32 scored cases in metallic glasses the same barrier was on average 53% off, and too low in all. So these single hops' barriers and rates shouldn't be taken for those of long-range diffusion. No solution energy was checked.", "known_errors": "Sites differ, so in nitrides and carbides a case's mean solution energy has a standard error of about 0.24 eV (34% of its typical size), and its mean barrier one of 0.23 eV (18%). In other hosts those are 0.16 eV (26%) and 0.18 eV (16%). A missed path leaves a barrier too high, and a missed site leaves a solution energy too high and usually its barrier too low. A settling of the glass that no run exposed counts as binding, and leaves a solution energy too low. The later rounds of the search lowered the first round's top by over 0.1 eV in 161 of 791 voids. In 5% of hops the motion across the top is chiefly the host's, so the barrier of the guest's own step may differ. In 15 cases, a search twice as hard from another seed moved 90 solution energies by a mean of 0.24 eV (31% of their mean size): 22 down and 14 up by over 0.1 eV, and at worst by 2.0. It moved 88 barriers by a mean of 0.29 eV (22% of their mean size): 22 down and 24 up by over 0.1 eV, and at worst by 2.5. It moved those 15 cases' mean barriers by a mean of 0.16 eV (12% of their mean size). Going from the one k-point to the mesh moved 1309 barriers of voids and vacancies by a mean of 0.05 eV (5% of their mean size), and a 3×3×3 mesh then moved 16 voids' barriers by a mean of 0.02 eV (1% of their mean size). VASP's r²SCAN, on the same structures, differed from 23 barriers by a mean of 0.005 eV (0.5% of their mean size). The test of a top's order left 13 voids' barriers unchanged, 12 of them in metallic glasses. Three more, in trial cells of nitrides, gave no comparison, as the repeat found a lower start. No larger cell was tried.", "the_host": {"cells": "3 periodic cells with no surface, chosen from four or five for a low energy and no strong Bragg peak, though so small a cell can be partly ordered or demixed. Learned potentials quenched them from the melt (NEP89, under 1 GPa, at about 100 and 500 K/ps). The learned PET-MAD-S 1.6 annealed each briefly and kept whichever of 450 or more local disturbances, swaps of unlike atoms among them, lowered it, and r²SCAN relaxed it to about zero stress. Such a glass can still settle further, and a deposited film can be more porous, less pure or crystalline.", "atoms_in_a_cell": {"B": 80, "Ti": 40}, "in_r²SCAN_without_spin": {"density_g_cm3": 4.17, "one_cell's_rough_bulk_modulus_GPa": 210, "states_at_the_Fermi_level_per_eV_and_atom": 0.28, "mean_Bader_charges_e": {"B": -0.72, "Ti": 1.43}}}, "over_the_voids": {"solution_energy_eV": {"count": 6, "mean": {"r²SCAN": -1.17, "PBEsol": -1.45, "RPBE": -1.09}, "r²SCAN's_range": [1.24], "r²SCAN's_standard_error": 0.88, "methods'_agreement_beyond_0.05_eV": {"on_each_member's_sign": {"agree": 6, "disagree": 0}, "on_each_pair's_order": {"agree": 12, "disagree": 0, "too_close_to_tell": 3}}}, "barrier_eV": {"count": 6, "mean": {"r²SCAN": 3.21, "PBEsol": 3.28, "RPBE": 3.02}, "r²SCAN's_range": [0.89, 8.09], "r²SCAN's_standard_error": 1.09, "methods'_agreement_beyond_0.05_eV": {"on_each_member's_sign": {"agree": 6, "disagree": 0}, "on_each_pair's_order": {"agree": 15, "disagree": 0}}}, "top_over_the_element_eV": {"count": 6, "mean": {"r²SCAN": 2.05, "PBEsol": 1.83, "RPBE": 1.94}, "r²SCAN's_range": [0.77], "r²SCAN's_standard_error": 0.52, "methods'_agreement_beyond_0.05_eV": {"on_each_member's_sign": {"agree": 6, "disagree": 0}, "on_each_pair's_order": {"agree": 13, "disagree": 0, "too_close_to_tell": 2}}}}, "voids": [{"cell": 1, "doubts": ["Some of these results are doubtful; see the notes after them."], "solution_energy_eV": {"PBEsol": -4.9, "RPBE": -4.32}, "barrier_eV": {"r²SCAN": 8.09, "PBEsol": 8.41, "RPBE": 7.65}, "top_over_the_element_eV": {"PBEsol": 3.5, "RPBE": 3.33}, "end_over_start_eV": {"r²SCAN": 5.34, "PBEsol": 5.44, "RPBE": 5.11}, "log10_of_the_hop's_rate_per_s": {"100 °C": {"r²SCAN": -96.4, "PBEsol": -100.7, "RPBE": -90.5, "spread": 10.2}, "400 °C": {"r²SCAN": -47.4, "PBEsol": -49.8, "RPBE": -44.2, "spread": 5.6}}, "host_settled_by_eV": {"r²SCAN": 0.66}, "in_r²SCAN": {"start's_distance_from_the_void_Å": 0.9, "at_the_start": {"neighbours": {"B": {"count": 11, "shortest_Å": 2.36, "mean_Å": 2.48}, "Ti": {"count": 9, "shortest_Å": 2.94, "mean_Å": 3.17}}, "charge_e": 1.46, "volume_Å³": 12.9, "moment_μB": 0.0, "atoms_near": "B 2.35 -0.15 0.19; B -1.15 2.08 -0.02; B -1.69 -0.72 1.51; B 1.90 1.48 0.02; B -0.56 -2.15 -0.94; B -1.38 1.23 -1.58; B 0.43 -1.13 -2.11; B -1.97 -1.51 -0.10; B 0.01 0.52 -2.45; B 1.87 0.66 1.67; B -1.62 1.79 1.62; Ti 1.69 -2.32 -0.62; Ti 0.06 -0.13 2.94; Ti 0.52 2.61 -1.38; Ti -3.04 0.57 -0.01; Ti 2.34 0.28 -2.03; Ti -0.66 -2.84 1.50; Ti -1.94 -1.00 -2.50; Ti 0.59 2.83 1.76; Ti 2.47 -1.54 1.82"}, "host_atoms_displaced_over_1_Å_at_the_start": {"B": 4}, "rise_in_the_cell's_pressure_on_insertion_GPa": 0.56, "estimated_change_at_a_relaxed_volume_eV": {"solution_energy": -0.03, "barrier": -0.44}, "at_the_top": {"neighbours": {"B": {"count": 10, "shortest_Å": 2.11, "mean_Å": 2.48}, "Ti": {"count": 8, "shortest_Å": 2.77, "mean_Å": 3.27}}, "charge_e": 1.37, "volume_Å³": 13.8, "moment_μB": 0.0, "atoms_near": "B 1.66 -0.47 -1.22; B 0.36 -2.01 0.77; B 1.18 1.12 -1.49; B -1.18 -1.27 1.40; B -0.64 2.16 -0.15; B 0.09 2.02 1.46; B 1.69 1.36 1.66; Ti -2.18 1.11 1.31; B -2.06 1.63 -0.99; B -2.57 -1.15 0.41; B -1.01 -0.36 2.75; Ti 1.07 -2.54 -1.51; Ti 2.56 -1.73 0.64; B -2.21 0.65 -2.38; Ti -1.43 -1.84 -2.37; Ti 1.41 3.05 -0.14; Ti -0.48 2.13 -2.67; Ti -1.44 -3.13 0.26; Ti 3.33 0.88 -0.84"}, "moving_most_across_the_top": "the guest", "at_the_end": {"neighbours": {"B": {"count": 9, "shortest_Å": 2.32, "mean_Å": 2.4}, "Ti": {"count": 8, "shortest_Å": 2.62, "mean_Å": 3.06}}, "charge_e": 1.1, "volume_Å³": 13.9, "moment_μB": 0.0}, "jump_Å": 3.06, "neighbours_left_behind": 13, "other_atoms_that_moved_over_1_Å": ["Ti 2.3", "B 1.9", "B 1.8", "B 1.3", "B 1.1", "B 1.1"], "band": [[0.0, 0.0], [0.3, 2.14], [0.4, 2.37], [0.4, 1.95], [0.4, 1.3], [0.4, 1.65], [0.4, 3.84], [0.5, 5.59], [1.6, 8.15], [2.6, 6.46], [3.1, 5.46]], "other_bands'_tops_eV": ["9.94"], "moved_with_spin": false, "rise_in_the_cell's_pressure_from_start_to_top_GPa": 3.66}, "notes_on_the_results": {"doubts": ["The host settled by 0.7 eV around this guest, so its cell is no longer quite the one that other guests met."]}}, {"cell": 1, "doubts": ["Some of these results are doubtful; see the notes after them."], "solution_energy_eV": {"r²SCAN": -3.0, "PBEsol": -3.37, "RPBE": -2.81}, "barrier_eV": {"r²SCAN": 3.76, "PBEsol": 3.92, "RPBE": 3.55}, "top_over_the_element_eV": {"r²SCAN": 0.77, "PBEsol": 0.56, "RPBE": 0.74}, "end_over_start_eV": {"r²SCAN": 3.53, "PBEsol": 3.7, "RPBE": 3.36}, "log10_of_the_hop's_rate_per_s": {"100 °C": {"r²SCAN": -37.9, "PBEsol": -40.1, "RPBE": -35.1, "spread": 5.0}, "400 °C": {"r²SCAN": -15.0, "PBEsol": -16.2, "RPBE": -13.4, "spread": 2.8}}, "host_settled_by_eV": {"r²SCAN": 0.69}, "in_r²SCAN": {"start's_distance_from_the_void_Å": 0.9, "at_the_start": {"neighbours": {"B": {"count": 9, "shortest_Å": 2.21, "mean_Å": 2.42}, "Ti": {"count": 8, "shortest_Å": 2.75, "mean_Å": 3.11}}, "charge_e": 1.13, "volume_Å³": 14.6, "moment_μB": 0.0, "atoms_near": "B -0.13 -2.16 0.41; B -1.54 1.00 1.35; B 1.38 -1.78 -0.52; B -0.27 2.04 1.26; B -1.51 -0.99 -1.65; B 2.07 1.13 -0.64; B -1.74 -1.74 -0.18; B 2.43 -0.47 -0.08; Ti 0.30 2.57 -0.94; B -0.02 0.95 2.61; Ti -0.66 0.61 -2.83; Ti 1.95 1.71 1.47; Ti -3.04 0.29 -0.56; Ti -1.82 -0.85 2.51; Ti -0.17 -2.67 -1.78; Ti 2.20 -0.09 -2.44; Ti 2.06 -2.14 1.57; B -0.73 -3.06 1.69"}, "host_atoms_displaced_over_1_Å_at_the_start": {"B": 6, "Ti": 1}, "rise_in_the_cell's_pressure_on_insertion_GPa": 0.58, "estimated_change_at_a_relaxed_volume_eV": {"solution_energy": -0.04, "barrier": -0.14}, "at_the_top": {"neighbours": {"B": {"count": 11, "shortest_Å": 2.26, "mean_Å": 2.53}, "Ti": {"count": 4, "shortest_Å": 2.64, "mean_Å": 2.9}}, "charge_e": 1.32, "volume_Å³": 13.2, "moment_μB": 0.0, "atoms_near": "B -0.53 -1.73 -1.34; B -0.35 1.79 1.41; B -1.75 1.42 -0.56; B 1.80 0.36 -1.59; B 1.95 0.31 1.44; B 1.03 -1.16 -1.91; B -0.52 2.45 -0.08; B -0.97 -2.44 0.08; Ti -2.32 -0.01 1.25; B -0.64 -0.84 2.54; B 1.22 -1.01 2.27; Ti 2.10 -1.81 0.00; Ti 1.71 2.28 -0.10; B -2.05 -1.20 -1.80; B -1.24 -2.15 1.67; B -0.77 0.90 2.75; B 3.07 0.44 0.09; B 0.38 -2.90 1.16; Ti -0.49 2.44 -2.22; B 1.69 1.95 -2.37"}, "moving_most_across_the_top": "the guest", "at_the_end": {"neighbours": {"B": {"count": 13, "shortest_Å": 2.23, "mean_Å": 2.55}, "Ti": {"count": 4, "shortest_Å": 2.58, "mean_Å": 2.96}}, "charge_e": 1.31, "volume_Å³": 13.0, "moment_μB": 0.0}, "jump_Å": 2.06, "neighbours_left_behind": 8, "other_atoms_that_moved_over_1_Å": [], "band": [[0.0, 0.0], [0.0, 0.07], [0.1, 0.28], [0.2, 0.69], [0.4, 1.35], [0.7, 2.27], [1.0, 3.26], [1.3, 3.73], [1.6, 3.86], [2.0, 3.67], [2.1, 3.56]], "other_bands'_tops_eV": ["3.86", "3.86", "3.59 (to no well)", "6.01 (unfinished)", "6.78 (unfinished)"], "moved_with_spin": false, "rise_in_the_cell's_pressure_from_start_to_top_GPa": 1.31}, "notes_on_the_results": {"doubts": ["The host settled by 0.7 eV around this guest, so its cell is no longer quite the one that other guests met."]}}, {"cell": 2, "solution_energy_eV": {"r²SCAN": -0.12, "PBEsol": -0.54, "RPBE": -0.1}, "barrier_eV": {"r²SCAN": 0.89, "PBEsol": 0.88, "RPBE": 0.77}, "top_over_the_element_eV": {"r²SCAN": 0.77, "PBEsol": 0.35, "RPBE": 0.66}, "end_over_start_eV": {"r²SCAN": 0.38, "PBEsol": 0.5, "RPBE": 0.32}, "log10_of_the_hop's_rate_per_s": {"100 °C": {"r²SCAN": 0.9, "PBEsol": 1.0, "RPBE": 2.5, "spread": 1.6}, "400 °C": {"r²SCAN": 6.5, "PBEsol": 6.5, "RPBE": 7.4, "spread": 0.9}}, "in_r²SCAN": {"start's_distance_from_the_void_Å": 1.2, "at_the_start": {"neighbours": {"B": {"count": 11, "shortest_Å": 2.27, "mean_Å": 2.44}, "Ti": {"count": 6, "shortest_Å": 2.57, "mean_Å": 3.0}}, "charge_e": 1.1, "volume_Å³": 14.6, "moment_μB": 0.0, "cell's_moment_μB": 0.5, "atoms_near": "B 0.15 -1.54 -1.65; B 0.56 -2.21 -0.15; B -2.12 0.29 -0.92; B 1.32 1.25 -1.53; B -1.51 1.83 -0.39; B 0.12 2.26 -0.82; B 0.54 -0.06 -2.37; B -1.16 -0.58 -2.08; B 1.84 -1.42 0.82; Ti 1.65 1.78 0.84; B 1.65 -0.33 2.05; B -0.49 2.60 0.77; Ti -1.83 -2.04 -0.37; Ti -2.49 0.45 1.46; Ti 2.50 -1.03 -1.38; B -0.18 2.09 2.36; B 0.97 0.90 2.92; Ti -1.05 1.62 -2.70; Ti 0.20 -2.48 2.35"}, "host_atoms_displaced_over_1_Å_at_the_start": {}, "rise_in_the_cell's_pressure_on_insertion_GPa": 1.89, "estimated_change_at_a_relaxed_volume_eV": {"solution_energy": -0.05, "barrier": 0.01}, "at_the_top": {"neighbours": {"B": {"count": 10, "shortest_Å": 2.33, "mean_Å": 2.58}, "Ti": {"count": 5, "shortest_Å": 2.62, "mean_Å": 2.9}}, "charge_e": 1.01, "volume_Å³": 15.1, "moment_μB": 0.2, "cell's_moment_μB": 0.3, "atoms_near": "B 2.14 -0.13 0.91; B 0.27 -0.72 -2.23; B 1.29 1.09 1.66; B 0.73 -1.93 -1.17; B 0.04 2.26 1.04; B 2.14 -1.31 -0.26; Ti -2.53 0.66 0.17; Ti 1.82 1.87 -0.50; B -0.49 -0.95 2.51; Ti 0.43 -2.53 1.14; B -0.30 2.77 -0.55; B -1.86 0.40 -2.14; B -1.33 1.95 -1.65; Ti -1.65 -1.90 -1.65; B 1.22 1.00 -2.57; B -2.06 -0.43 2.38; B 0.31 2.37 -2.14; Ti -0.51 1.34 3.09; B -0.99 -0.59 -3.39"}, "moving_most_across_the_top": "the guest", "at_the_end": {"neighbours": {"B": {"count": 8, "shortest_Å": 2.22, "mean_Å": 2.44}, "Ti": {"count": 8, "shortest_Å": 2.75, "mean_Å": 3.17}}, "charge_e": 0.95, "volume_Å³": 15.8, "moment_μB": 0.0}, "jump_Å": 2.01, "neighbours_left_behind": 9, "other_atoms_that_moved_over_1_Å": ["B 1.2", "Ti 1.1"], "band": [[0.0, 0.0], [0.0, -0.03], [0.2, 0.21], [0.7, 0.5], [0.8, 0.55], [1.3, 0.95], [1.8, 0.37], [1.9, 0.29], [1.9, 0.37], [2.0, 0.37], [2.0, 0.34]], "band's_warnings": ["neb_end_point"], "other_bands'_tops_eV": ["5.68 (unfinished)"], "moved_with_spin": false, "rise_in_the_cell's_pressure_from_start_to_top_GPa": -0.19}}, {"cell": 2, "doubts": ["Some of these results are doubtful; see the notes after them."], "solution_energy_eV": {"r²SCAN": -0.12, "PBEsol": -0.52, "RPBE": -0.1}, "barrier_eV": {"r²SCAN": 1.29, "PBEsol": 1.29, "RPBE": 1.2}, "top_over_the_element_eV": {"r²SCAN": 1.17, "PBEsol": 0.77, "RPBE": 1.1}, "end_over_start_eV": {"r²SCAN": 1.17, "PBEsol": 1.26, "RPBE": 1.11}, "log10_of_the_hop's_rate_per_s": {"100 °C": {"r²SCAN": -4.5, "PBEsol": -4.5, "RPBE": -3.3, "spread": 1.2}, "400 °C": {"r²SCAN": 3.5, "PBEsol": 3.5, "RPBE": 4.2, "spread": 0.7}}, "host_settled_by_eV": {"r²SCAN": 0.52}, "in_r²SCAN": {"start's_distance_from_the_void_Å": 0.8, "at_the_start": {"neighbours": {"B": {"count": 10, "shortest_Å": 2.23, "mean_Å": 2.42}, "Ti": {"count": 6, "shortest_Å": 2.54, "mean_Å": 3.08}}, "charge_e": 1.27, "volume_Å³": 13.0, "moment_μB": 0.0, "atoms_near": "B -0.78 1.44 -1.51; B 2.20 -0.14 0.42; B -0.85 2.09 0.07; B 0.62 0.65 -2.09; B 1.95 0.92 -0.92; B -1.16 -1.94 0.97; Ti 1.15 -2.12 0.79; B -0.46 1.88 1.66; B 0.55 -1.95 -1.65; B -0.80 -2.39 -0.72; B 1.45 -0.12 2.21; Ti -2.54 0.38 1.17; B -2.49 -1.63 -0.36; Ti 1.85 2.17 1.15; Ti -2.10 -0.23 -2.38; B 0.55 1.31 3.13; Ti 0.87 3.04 -1.36; Ti 2.70 -1.47 -1.57; B 0.90 -1.80 2.98"}, "host_atoms_displaced_over_1_Å_at_the_start": {"B": 2}, "rise_in_the_cell's_pressure_on_insertion_GPa": 1.74, "estimated_change_at_a_relaxed_volume_eV": {"solution_energy": 0.01, "barrier": 0.0}, "at_the_top": {"neighbours": {"B": {"count": 8, "shortest_Å": 2.18, "mean_Å": 2.43}, "Ti": {"count": 6, "shortest_Å": 2.57, "mean_Å": 3.06}}, "charge_e": 0.96, "volume_Å³": 14.4, "moment_μB": 0.0, "atoms_near": "B 2.03 0.21 0.78; B -0.81 -1.91 -0.96; B 1.27 -1.54 1.19; B -0.19 2.38 0.21; B 1.04 1.59 1.58; B -1.80 -1.73 0.36; B -0.28 2.08 -1.42; Ti -2.38 0.68 -0.68; Ti 1.48 -1.84 -1.13; B 2.43 0.19 -1.22; Ti -0.67 -1.07 2.43; B -2.36 0.74 1.70; B 1.71 -0.60 2.58; Ti 2.16 2.35 -0.42; B -2.91 -0.85 1.27; B 0.23 1.50 -3.00; B -2.15 -1.55 -2.17; B 0.66 1.00 3.23; B -1.69 2.97 -0.71; B -0.42 -2.27 -2.64; B 2.05 1.19 -2.59; Ti -0.19 -3.43 0.88; B -2.55 2.34 0.83"}, "moving_most_across_the_top": "the guest", "at_the_end": {"neighbours": {"B": {"count": 10, "shortest_Å": 2.18, "mean_Å": 2.52}, "Ti": {"count": 6, "shortest_Å": 2.57, "mean_Å": 3.03}}, "charge_e": 1.08, "volume_Å³": 13.7, "moment_μB": 0.0}, "jump_Å": 2.2, "neighbours_left_behind": 9, "other_atoms_that_moved_over_1_Å": [], "band": [[0.0, 0.0], [0.2, 0.12], [0.7, 0.75], [1.3, 1.15], [1.8, 1.3], [2.2, 1.04], [2.2, 1.25]], "band's_warnings": ["neb_end_point"], "other_bands'_tops_eV": ["1.30", "3.80 (unfinished)", "4.95 (unfinished)"], "moved_with_spin": false, "rise_in_the_cell's_pressure_from_start_to_top_GPa": 0.06}, "notes_on_the_results": {"doubts": ["The host settled by 0.5 eV around this guest, so its cell is no longer quite the one that other guests met."]}}, {"cell": 3, "solution_energy_eV": {"r²SCAN": 1.24, "PBEsol": 1.16, "RPBE": 1.2}, "barrier_eV": {"r²SCAN": 1.78, "PBEsol": 1.82, "RPBE": 1.73}, "top_over_the_element_eV": {"r²SCAN": 3.01, "PBEsol": 2.98, "RPBE": 2.94}, "end_over_start_eV": {"r²SCAN": 1.68, "PBEsol": 1.72, "RPBE": 1.64}, "log10_of_the_hop's_rate_per_s": {"100 °C": {"r²SCAN": -11.1, "PBEsol": -11.6, "RPBE": -10.5, "spread": 1.1}, "400 °C": {"r²SCAN": -0.1, "PBEsol": -0.4, "RPBE": 0.2, "spread": 0.6}}, "in_r²SCAN": {"start's_distance_from_the_void_Å": 1.8, "at_the_start": {"neighbours": {"B": {"count": 8, "shortest_Å": 2.27, "mean_Å": 2.47}, "Ti": {"count": 8, "shortest_Å": 2.58, "mean_Å": 3.03}}, "charge_e": 0.93, "volume_Å³": 15.1, "moment_μB": 0.0, "atoms_near": "B -0.33 -0.28 -2.22; B 1.83 -1.40 0.23; B 0.51 1.21 -2.02; B -1.51 1.88 0.25; B -0.03 2.36 -0.57; B -2.43 0.42 -0.11; Ti -1.74 -1.51 -1.14; B -0.35 -1.56 2.06; Ti 1.53 -0.04 2.30; Ti 2.22 1.78 -0.29; B 1.15 -2.39 -1.09; Ti 2.10 -0.56 -2.00; Ti -1.78 1.63 -1.84; Ti -2.30 -0.50 2.13; B -1.78 -2.47 1.28; Ti 0.24 -3.30 0.74; Ti -0.60 2.86 1.87; B -2.95 1.68 1.11"}, "host_atoms_displaced_over_1_Å_at_the_start": {"B": 3, "Ti": 1}, "rise_in_the_cell's_pressure_on_insertion_GPa": 3.76, "estimated_change_at_a_relaxed_volume_eV": {"solution_energy": -0.24, "barrier": -0.06}, "at_the_top": {"neighbours": {"B": {"count": 10, "shortest_Å": 2.25, "mean_Å": 2.57}, "Ti": {"count": 8, "shortest_Å": 2.46, "mean_Å": 3.0}}, "charge_e": 1.16, "volume_Å³": 13.4, "moment_μB": 0.0, "atoms_near": "B -1.59 1.52 0.51; B -1.09 0.10 -1.98; B -2.11 -0.15 1.14; Ti 0.73 -1.91 -1.36; B 2.27 -0.25 -1.03; B -1.60 -1.37 -1.43; Ti 0.26 1.75 1.88; B 0.21 -2.49 0.85; B 2.01 1.48 -0.90; B -0.32 2.70 0.04; B 1.72 0.01 2.23; B 0.76 2.47 -1.25; Ti -0.39 -1.12 2.72; Ti 0.78 0.77 -2.89; Ti 2.51 -1.58 0.89; Ti -1.37 2.26 -1.91; Ti -3.12 0.61 -0.79; Ti -2.32 -2.28 0.37; B -1.01 -1.30 -2.98"}, "moving_most_across_the_top": "B, 4.0 Å from the guest", "at_the_end": {"neighbours": {"B": {"count": 9, "shortest_Å": 2.34, "mean_Å": 2.49}, "Ti": {"count": 10, "shortest_Å": 2.47, "mean_Å": 3.17}}, "charge_e": 1.2, "volume_Å³": 13.0, "moment_μB": 0.0}, "jump_Å": 2.45, "neighbours_left_behind": 7, "other_atoms_that_moved_over_1_Å": ["Ti 1.9", "B 1.4", "Ti 1.3"], "band": [[0.0, 0.0], [0.1, 0.32], [0.4, 0.64], [1.0, 1.36], [1.6, 1.38], [2.0, 1.81], [2.5, 1.65]], "other_bands'_tops_eV": ["1.81", "2.09 (unfinished)", "3.11 (unfinished)", "3.32 (unfinished)"], "moved_with_spin": false, "rise_in_the_cell's_pressure_from_start_to_top_GPa": 0.48}}, {"cell": 3, "took_the_site_of_a_host_atom": "B", "solution_energy_eV": {"r²SCAN": -0.42, "PBEsol": -0.52, "RPBE": -0.39}, "barrier_eV": {"r²SCAN": 3.47, "PBEsol": 3.36, "RPBE": 3.23}, "top_over_the_element_eV": {"r²SCAN": 3.05, "PBEsol": 2.84, "RPBE": 2.84}, "end_over_start_eV": {"r²SCAN": 2.93, "PBEsol": 2.92, "RPBE": 2.73}, "log10_of_the_hop's_rate_per_s": {"100 °C": {"r²SCAN": -34.0, "PBEsol": -32.5, "RPBE": -30.8, "spread": 3.2}, "400 °C": {"r²SCAN": -12.8, "PBEsol": -12.0, "RPBE": -11.0, "spread": 1.8}}, "in_r²SCAN": {"start's_distance_from_the_void_Å": 0.8, "at_the_start": {"neighbours": {"B": {"count": 11, "shortest_Å": 2.22, "mean_Å": 2.41}, "Ti": {"count": 7, "shortest_Å": 2.69, "mean_Å": 3.0}}, "charge_e": 1.33, "volume_Å³": 12.0, "moment_μB": 0.0, "atoms_near": "B -1.12 1.91 0.01; B 2.05 0.60 0.59; B -0.23 -1.93 1.15; B -0.04 1.86 -1.37; B -0.10 0.32 -2.29; B 2.18 -1.04 -0.30; B -1.29 -0.84 -1.90; B 1.16 0.75 2.08; B 1.06 -2.28 0.06; B -0.30 1.70 1.91; Ti -2.32 -1.36 0.04; B -2.51 0.98 0.23; Ti 0.93 2.72 0.54; Ti 2.15 0.91 -1.80; Ti 0.70 -1.85 -2.19; Ti 1.73 -1.43 2.10; Ti -0.64 -0.20 3.05; Ti -2.24 1.20 -2.08; B -1.63 -2.25 1.97; B 3.55 -0.09 0.25"}, "host_atoms_displaced_over_1_Å_at_the_start": {"B": 1}, "rise_in_the_cell's_pressure_on_insertion_GPa": 3.3, "estimated_change_at_a_relaxed_volume_eV": {"solution_energy": -0.18, "barrier": -0.05}, "at_the_top": {"neighbours": {"B": {"count": 10, "shortest_Å": 2.13, "mean_Å": 2.44}, "Ti": {"count": 6, "shortest_Å": 2.88, "mean_Å": 3.15}}, "charge_e": 1.42, "volume_Å³": 13.0, "moment_μB": 0.0, "atoms_near": "B 1.12 -1.67 0.71; B -1.40 1.62 0.12; B 0.21 2.15 0.01; B -0.09 -0.81 -2.05; B -0.32 -1.81 1.59; B 1.11 0.44 -2.28; B 1.20 1.88 -1.37; B -1.45 -0.60 2.13; B -2.19 0.77 1.39; B 0.97 1.86 1.80; Ti -0.98 1.53 -2.24; Ti -0.50 -2.75 -0.73; B -2.72 -0.93 0.87; Ti 0.65 0.04 2.98; Ti 2.08 -1.71 -1.73; Ti -3.08 0.51 -0.84; B 2.47 0.93 2.02; B 1.05 -2.18 2.45; B -1.98 -2.24 1.74; B 3.38 0.71 0.54; B -2.04 2.84 -0.70"}, "moving_most_across_the_top": "the guest", "at_the_end": {"neighbours": {"B": {"count": 10, "shortest_Å": 2.18, "mean_Å": 2.43}, "Ti": {"count": 6, "shortest_Å": 2.7, "mean_Å": 3.12}}, "charge_e": 1.23, "volume_Å³": 13.2, "moment_μB": 0.0}, "jump_Å": 2.33, "neighbours_left_behind": 10, "other_atoms_that_moved_over_1_Å": ["Ti 2.3", "B 2.0", "Ti 1.5", "B 1.3"], "band": [[0.0, 0.0], [0.0, 0.3], [0.1, 0.75], [0.1, 0.46], [0.0, 0.88], [0.1, 1.22], [0.4, 1.77], [1.3, 3.35], [2.0, 2.84], [2.1, 2.71], [2.3, 2.79]], "band's_warnings": ["neb_end_point"], "other_bands'_tops_eV": ["5.20 (unfinished)", "6.89 (unfinished)", "7.77 (unfinished)"], "moved_with_spin": false, "rise_in_the_cell's_pressure_from_start_to_top_GPa": 0.4}}], "run_times": ["a search for paths on the learned potential PET-MAD-S 1.6 (121 atoms): 4,805 s on 16 vCPUs (AMD EPYC).", "r²SCAN relaxations and elastic bands in our DFT code, for a guest in a void, 18 runs (121 atoms): 9 to 186 s each on one H100.", "searches for saddles and their ends with a learned potential, and not DFT, 8 runs (121 atoms): 51 to 151 s each on one shared H100.", "a search for paths on the learned potential PET-MAD-S 1.6, 4 runs (121 atoms): 812 to 3,519 s each on 4 vCPUs (AMD EPYC, Intel Xeon).", "searches for lower electronic states, and single points in r²SCAN, PBEsol and RPBE, in our DFT code, 10 runs (120 to 121 atoms): 21 to 103 s each on one H100.", "r²SCAN relaxation of an element's crystal in our DFT code (1 atoms): 11 s on 8 vCPUs (AMD EPYC).", "PBEsol relaxation of an element's crystal in our DFT code (1 atoms): 8 s on 8 vCPUs (AMD EPYC).", "RPBE relaxation of an element's crystal in our DFT code (1 atoms): 9 s on 8 vCPUs (AMD EPYC).", "searches for lower electronic states, and single points in r²SCAN, PBEsol and RPBE, in our DFT code, 2 runs (120 atoms): 23 to 28 s each on one H200."]}